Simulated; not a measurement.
{"formula": "ScInF6", "space_group": "R-3", "property": "relaxed structure and formation energy", "method": {"name": "r²SCAN", "program": "dft", "known_error": "On oxides and halides in our tests, it missed measured formation enthalpies by 0.07 eV per atom and volumes by 1% on average. Its competing phases and elements may have used any of our builds. Put on one zero, their energies agreed within 0.13 meV per atom in nine of ten, but about one magnetic run in fifty ended in another state."}, "notes": ["The hull is built from a list of measured and predicted phases of these elements, in the same method. Most of those were relaxed by a learned potential and then loosely by DFT, which in a few left the potential's cell as it was.", "In our tests the cohesive energies of 22 transition metals missed by 0.4 eV per atom on average, and a compound carries its elements' errors in proportion.", "The formation energy is relative to hcp Sc (ferromagnetic in r²SCAN, unlike the real metal; the moments lower that metal by about 40 meV per Sc atom), tetragonal In and F₂ molecules.", "Our list of phases has no other structure of this formula, so none was compared.", "The gap of a halide in r²SCAN is typically 25 to 35% too narrow, by our tests."], "structure": {"cell": {"a": 5.452, "c": 14.249}, "sites": [["Sc", "3a", 0, 0, 0], ["In", "3b", 0, 0, 0.5], ["F", "18f", 0.0052, 0.4027, 0.7487]], "relaxed_in": "r²SCAN", "before_relaxation": {"source": "a calculated one, made by putting other elements into a structure from the Materials Project or the Crystallography Open Database and relaxing it with the learned potential PET-OMat", "space_group": "R-3", "cell": {"a": 5.773, "c": 14.341}, "sites": [["Sc", "3a", 0, 0, 0], ["In", "3b", 0, 0, 0.5], ["F", "18f", 0.0056, 0.461, 0.7486]]}}, "values": {"formation_energy_eV_per_atom": -3.529, "energy_above_hull_meV_per_atom": 1, "cohesive_energy_eV_per_atom": 4.99, "band_gap_eV": 6.91, "gap_is_direct": true, "least_direct_gap_eV": 6.91, "density_g_per_cm3": 3.72, "volume_Å3_per_atom": 15.28, "magnetic_order": "none", "dimensions_of_bonding": 3, "is_polar": false, "nearest_neighbours_Å": {"Sc–F": 2.02, "In–F": 2.07}, "neighbours": {"Sc": "6 F at 2.02 Å [ScF₆ octahedron]", "In": "6 F at 2.07 Å [InF₆ octahedron]", "F": "1 Sc at 2.02 Å and 1 In at 2.07 Å (Sc–F–In 149°)"}, "shortest_distances_of_other_pairs_Å": {"Sc–In": 3.94}, "lowest_mixture_of_other_formulas": [{"formula": "InF3", "space_group": "R-3c", "share_of_atoms": 0.5, "formation_energy_eV_per_atom": -2.804, "structure_is_from": "the Materials Project"}, {"formula": "ScF3", "space_group": "Pm-3m", "share_of_atoms": 0.5, "formation_energy_eV_per_atom": -4.256, "structure_is_from": "the Materials Project"}], "energy_above_that_mixture_meV_per_atom": 1}, "notes_on_the_results": {"notes": ["DFT reaches this structure both by itself and after a learned potential has taken the relaxation's first steps. No distortion of lower symmetry was looked for, except any that an order of spins or orbitals brings, so the crystal may be unstable against one.", "Through its 6 F, Sc shares corners with 6 In. Through its 6 F, In shares corners with 6 Sc.", "No moments survive from a start with parallel spins.", "The band gap is direct, at Γ."]}, "run_times": {"relaxation_and_ground_state": ["r²SCAN single point, 3 runs (8 atoms): from 4 s (4×4×4 k-mesh, spin-polarised) to 8 s (7×7×7 k-mesh) on 4 vCPUs (AMD EPYC), summing to 20 s.", "r²SCAN relaxation, 2 runs (8 atoms): 4 s (98 k-points, 5 steps) and 11 s (50 k-points, 8 steps) on 4 vCPUs (AMD EPYC).", "r²SCAN single point with band energies, 2 runs (8 atoms, 98 k-points): 5 s (bands at 88 k-points) and 6 s (bands at 3 k-points) on 4 vCPUs (AMD EPYC).", "Together these used 3.1 vCPU-minutes."]}}